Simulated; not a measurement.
{"formula": "ScRuPtAl", "space_group": "Pmmm", "property": "relaxed structure and formation energy", "method": {"name": "r²SCAN", "program": "our DFT code", "known_error": "On alloys and other crystals with few anions or none in our tests, it missed measured formation enthalpies by 0.05 eV per atom and volumes by 1.5% on average. Its competing phases and elements may have used any of our builds. Put on one zero, their energies agreed within 0.13 meV per atom in nine of ten, but about one magnetic run in fifty ended in another state."}, "notes": ["A learned potential took the relaxation's first steps, and DFT finished it. No distortion of lower symmetry was looked for, except any that an order of spins or orbitals brings, so the crystal may be unstable against one.", "The values with spin–orbit coupling rest on a further run, with no atom moved. All the others leave it out. In our tests on six compounds, our DFT code and VASP differed by 0.01 eV per atom on average in the coupling's effect on the formation energy.", "The hull is built from a list of measured and predicted phases of these elements, in the same method. Most of those were relaxed by a learned potential and then loosely by DFT, which in a few left the potential's cell as it was.", "In our tests the cohesive energies of 22 transition metals missed by 0.4 eV per atom on average, and a compound carries its elements' errors in proportion.", "The states at the Fermi level are averaged over about 0.1 eV.", "The formation energy is relative to hcp Sc (ferromagnetic in r²SCAN, unlike the real metal; the moments lower that metal by about 40 meV per Sc atom), hcp Ru, fcc Pt and fcc Al.", "Our list of phases has no other structure of this formula, so none was compared."], "values": {"formation_energy_eV_per_atom": -1.027, "energy_above_hull_meV_per_atom": 17, "cohesive_energy_eV_per_atom": 5.93, "band_gap_eV": 0.0, "states_at_fermi_level_per_eV_per_atom": 0.18, "unenhanced_sommerfeld_coefficient_mJ_per_K2_per_mol_of_atoms": 0.43, "density_g_per_cm3": 10.08, "volume_Å3_per_atom": 15.16, "magnetic_order": "none", "formation_energy_with_spin_orbit_eV_per_atom": -1.015, "band_gap_with_spin_orbit_eV": 0.0, "states_at_fermi_level_with_spin_orbit_per_eV_per_atom": 0.17, "dimensions_of_bonding": 3, "is_polar": false, "nearest_neighbours_Å": {"Pt–Al": 2.69, "Sc–Ru": 2.69}, "neighbours": {"Sc": "4 Ru at 2.69 Å, 4 Pt at 2.72 Å, 4 Al at 3.05 Å and 2 Sc at 3.26 Å", "Ru": "4 Sc at 2.69 Å, 4 Al at 2.72 Å and 4 Pt at 3.05 Å", "Pt": "4 Al at 2.69 Å, 4 Sc at 2.72 Å and 4 Ru at 3.05 Å", "Al": "4 Pt at 2.69 Å, 4 Ru at 2.72 Å and 4 Sc at 3.05 Å"}, "shortest_distances_of_other_pairs_Å": {"Ru–Ru": 3.26, "Pt–Pt": 3.26, "Al–Al": 3.26}, "lowest_mixture_of_other_formulas": [{"formula": "Ru3PtAl4", "space_group": "R-3m", "share_of_atoms": 0.5, "formation_energy_eV_per_atom": -0.906, "structure_is_by_analogy": true}, {"formula": "ScPt", "space_group": "Cmcm", "share_of_atoms": 0.25, "formation_energy_eV_per_atom": -1.32, "structure_is_from": "OQMD"}, {"formula": "Sc2RuPt", "space_group": "P4/mmm", "share_of_atoms": 0.25, "formation_energy_eV_per_atom": -1.041, "structure_is_from": "Alexandria"}], "energy_above_that_mixture_meV_per_atom": 17}, "structure": {"cell": {"a": 3.264, "b": 4.271, "c": 4.349}, "sites": [["Sc", "1a", 0, 0, 0], ["Ru", "1f", 0.5, 0.5, 0], ["Pt", "1d", 0.5, 0, 0.5], ["Al", "1g", 0, 0.5, 0.5]], "relaxed_in": "r²SCAN", "before_relaxation": {"source": "a calculated one from the Alexandria database", "space_group": "Pmmm", "cell": {"a": 3.287, "b": 4.303, "c": 4.367}, "sites": [["Sc", "1a", 0, 0, 0], ["Ru", "1f", 0.5, 0.5, 0], ["Pt", "1d", 0.5, 0, 0.5], ["Al", "1g", 0, 0.5, 0.5]]}}, "notes_on_the_results": {"notes": ["The ScPt in the mixture lies 15 meV per atom below a measured form, which is in space group Pm-3m (COD 1523662).", "No lower state came from starting with parallel spins.", "Its electrons could fill whole bands, but these overlap the next by at least 1.05 eV."]}, "run_times": {"relaxation_and_ground_state": ["The learned potential PET-MAD, first guess at the structure, which DFT may not use (4 atoms): 13 s on 4 vCPUs (AMD EPYC).", "Our DFT code, r²SCAN single point, 4 runs (4 atoms): from 4 s (160 k-points, spin-polarised) to 12 s (504 k-points, spin-polarised, light settings) on 4 vCPUs (AMD EPYC), summing to 33 s.", "Our DFT code, r²SCAN relaxation (4 atoms, 576 k-points, 4 steps): 6 s on 4 vCPUs (AMD EPYC).", "Our DFT code, r²SCAN relaxation (4 atoms, 3,388 k-points, 4 steps): 16 s on 16 vCPUs (AMD EPYC).", "Our DFT code, r²SCAN single point with band energies, 3 runs (4 atoms, 756 k-points): from 7 s (bands at 35 k-points) to 14 s (bands at 558 k-points) on 4 vCPUs (AMD EPYC), summing to 31 s.", "Our DFT code, r²SCAN single point with band energies (4 atoms, 756 k-points, bands at 1,869 k-points): 9 s on 16 vCPUs (AMD EPYC).", "Our DFT code, r²SCAN single point with density of states (4 atoms, 2,662 k-points): 22 s on 4 vCPUs (AMD EPYC).", "Our DFT code, r²SCAN+SOC single point with density of states (4 atoms, 2,662 k-points): 23 s on 16 vCPUs (AMD EPYC).", "Together these used 20 vCPU-minutes."]}}